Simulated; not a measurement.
{"formula": "Sr2La2MgMnO8", "space_group": "C2/m", "property": "electric field gradients and quadrupole couplings", "method": {"name": "r²SCAN+U (U = 1.7 eV on Mn)", "program": "dft", "known_error": "In our tests on 74 crystals, none a known magnet or with a U, 83 quadrupole couplings lay typically 10% from the measured ones, but small ones can be far off, and in four salts with nearly degenerate d orbitals Fe's Mössbauer splittings were mostly 1.6 to 3 times too large."}, "notes": ["The gradients are for atoms at rest. Vzz is the tensor's principal value of largest size. A coupling is the size of eQVzz/h, for the isotope's tabulated quadrupole moment Q (Stone, IAEA, INDC(NDS)-0833, 2021). A site's number counts its element's sites in the structure's order.", "The gradients are those of the magnetic state, whose order, uneven filling of the orbitals or slight distortion can give a site a gradient or an asymmetry that the structure's symmetry forbids. Where it makes a site's atoms differ, the largest is given. An NQR line leaves out the hyperfine field of that order, which would split it.", "The remaining notes are on the crystal's structure and ground state.", "In our tests on oxides, the gap in r²SCAN with a U missed measured ones by 0.5 eV on average, and was about as often too wide as too narrow.", "r²SCAN+U can choose the wrong magnetic order, or give one to a crystal that really has none."], "caution": "Some of these results are doubtful; see the notes after them.", "structure": {"cell": {"a": 13.156, "b": 3.84, "c": 15.395, "beta": 107.35}, "sites": [["Sr", "4i", 0.355, 0, 0.2145], ["Sr", "4i", 0.3566, 0, 0.964], ["La", "4i", 0.3624, 0, 0.7122], ["La", "4i", 0.3632, 0, 0.4648], ["Mg", "4i", 0.0058, 0, 0.6286], ["Mn", "4i", 0.0027, 0, 0.8772], ["O", "2a", 0, 0, 0], ["O", "2c", 0, 0, 0.5], ["O", "4i", 0.0008, 0, 0.7579], ["O", "4i", 0.155, 0, 0.1672], ["O", "4i", 0.1564, 0, 0.9162], ["O", "4i", 0.1764, 0, 0.4157], ["O", "4i", 0.1769, 0, 0.6646], ["O", "4i", 0.4972, 0, 0.6273], ["O", "4i", 0.4992, 0, 0.8759]], "relaxed_in": "r²SCAN+U (U = 1.7 eV on Mn)", "starting_structure": "a calculated one from the Alexandria database"}, "values": {"sites": {"Sr1": {"Vzz_1e21_V_per_m2": -3.12, "asymmetry": 0.25, "isotope": "87Sr", "quadrupole_coupling_size_MHz": 23.0, "highest_NQR_line_MHz": 3.82}, "Sr2": {"Vzz_1e21_V_per_m2": -2.39, "asymmetry": 0.06, "isotope": "87Sr", "quadrupole_coupling_size_MHz": 17.6, "highest_NQR_line_MHz": 2.94}, "La1": {"Vzz_1e21_V_per_m2": -15.2, "asymmetry": 0.09, "isotope": "139La", "quadrupole_coupling_size_MHz": 75.7, "highest_NQR_line_MHz": 16.2}, "La2": {"Vzz_1e21_V_per_m2": -15.5, "asymmetry": 0.14, "isotope": "139La", "quadrupole_coupling_size_MHz": 77.2, "highest_NQR_line_MHz": 16.5}, "Mg": {"Vzz_1e21_V_per_m2": 2.99, "asymmetry": 0.9, "isotope": "25Mg", "quadrupole_coupling_size_MHz": 14.4, "highest_NQR_line_MHz": 3.86}, "Mn": {"Vzz_1e21_V_per_m2": 4.64, "asymmetry": 0.63, "Vzz_axis": "along b (towards a neighbouring O)", "isotope": "55Mn", "quadrupole_coupling_size_MHz": 37.0, "highest_NQR_line_MHz": 10.4}, "O1": {"Vzz_1e21_V_per_m2": 9.06, "asymmetry": 0.06, "isotope": "17O", "quadrupole_coupling_size_MHz": 5.61, "highest_NQR_line_MHz": 1.68}, "O2": {"Vzz_1e21_V_per_m2": -2.72, "asymmetry": 0.32, "isotope": "17O", "quadrupole_coupling_size_MHz": 1.68, "highest_NQR_line_MHz": 0.494}, "O3": {"Vzz_1e21_V_per_m2": 6.79, "asymmetry": 0.01, "isotope": "17O", "quadrupole_coupling_size_MHz": 4.21, "highest_NQR_line_MHz": 1.26}, "O4": {"Vzz_1e21_V_per_m2": 5.73, "asymmetry": 0.07, "isotope": "17O", "quadrupole_coupling_size_MHz": 3.55, "highest_NQR_line_MHz": 1.06}, "O5": {"Vzz_1e21_V_per_m2": 7.02, "asymmetry": 0.07, "isotope": "17O", "quadrupole_coupling_size_MHz": 4.35, "highest_NQR_line_MHz": 1.3}, "O6": {"Vzz_1e21_V_per_m2": -2.63, "asymmetry": 0.13, "isotope": "17O", "quadrupole_coupling_size_MHz": 1.63, "highest_NQR_line_MHz": 0.487}, "O7": {"Vzz_1e21_V_per_m2": -2.6, "asymmetry": 0.12, "isotope": "17O", "quadrupole_coupling_size_MHz": 1.61, "highest_NQR_line_MHz": 0.482}, "O8": {"Vzz_1e21_V_per_m2": -2.41, "asymmetry": 0.38, "isotope": "17O", "quadrupole_coupling_size_MHz": 1.49, "highest_NQR_line_MHz": 0.437}, "O9": {"Vzz_1e21_V_per_m2": 11.3, "asymmetry": 0.09, "isotope": "17O", "quadrupole_coupling_size_MHz": 7.0, "highest_NQR_line_MHz": 2.1}}}, "ground_state": {"method": "r²SCAN+U", "program": "dft", "energy_above_hull_meV_per_atom": 24, "magnetic_order": "antiferromagnetic"}, "notes_on_the_results": {"notes": ["By Löwdin's projections, Mn's d orbitals hold 4.99 electrons, and dxy + dx²−y² − (dxz + dyz)/2 − dz² is +0.09, with z along the axis of Vzz. These counts move charge from anions to cations, so they compare only between sites with like neighbours, and to about 0.03 electron. A positive imbalance makes Vzz more positive, but uneven p orbitals, which aren't counted, often outweigh it.", "Where the asymmetry is near 1, Vzz's sign and axis say little.", "The remaining notes are on the crystal's structure and ground state.", "The crystal lies 24 meV per atom above another structure of this formula, one from the Materials Project in space group Pmm2."]}, "run_times": {"this_property": ["r²SCAN+U single point with electric field gradients (56 atoms, 72 k-points, spin-polarised): 2.1 min on 16 vCPUs (AMD EPYC).", "r²SCAN+U single point (56 atoms, 72 k-points, spin-polarised): 3.3 min on 16 vCPUs (AMD EPYC).", "Together these used 86 vCPU-minutes."]}}